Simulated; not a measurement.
{"formula": "LuSeAt", "space_group": "Pmmn", "property": "electric field gradients and quadrupole couplings", "method": {"name": "r²SCAN+rVV10", "program": "dft", "known_error": "In our tests on 74 crystals, 83 quadrupole couplings of various elements lay typically 10% from the measured ones, and within 25% four times in five, though small ones can be far off."}, "notes": ["The gradients are for atoms at rest. Vzz is the tensor's principal value of largest size. A coupling is the size of eQVzz/h, for the isotope's tabulated quadrupole moment Q (Stone, IAEA, INDC(NDS)-0833, 2021).", "Spin–orbit coupling is left out, which can move the gradients at and beside Lu and At. In our tests it moved some heavy elements' by next to nothing, and Bi's in Bi₂Se₃ by over half.", "We haven't compared a gradient at At with measurement, so the known error doesn't cover it.", "The remaining notes are on the crystal's structure and ground state.", "Nearly all the compounds of At from which the hull is built are copies of like elements' compounds, so a missing competing phase is likelier than usual.", "Spin–orbit coupling, left out unless a result names it, is strong in At. In our r²SCAN tests it raised four astatides' formation energies by 0.2 eV per At atom, lowered KAtF₄'s by as much, and narrowed the astatides' gaps by up to 0.9 eV.", "The gap in r²SCAN+rVV10 is typically 20 to 30% too narrow, by our tests.", "With spin–orbit coupling a gap in r²SCAN+rVV10 is usually too narrow, so it needn't be nearer the real one than the gap without."], "values": {"sites": {"Lu": {"Vzz_1e21_V_per_m2": -0.81, "asymmetry": 0.09, "Vzz_axis": "along a", "isotope": "175Lu", "quadrupole_coupling_size_MHz": 68.3, "highest_NQR_line_MHz": 14.6}, "Se": {"Vzz_1e21_V_per_m2": 1.65, "asymmetry": 0.58}, "At": {"Vzz_1e21_V_per_m2": -34.0, "asymmetry": 0.12}}}, "structure": {"origin_choice": 2, "cell": {"a": 4.156, "b": 5.517, "c": 9.134}, "sites": [["Lu", "2a", 0.25, 0.25, 0.1174], ["Se", "2b", 0.25, 0.75, 0.088], ["At", "2b", 0.25, 0.75, 0.6362]], "relaxed_in": "r²SCAN+rVV10", "starting_structure": "a guess, made by putting other elements into another crystal's structure, with its cell estimated from like compounds, by learned potentials and a fit to DFT's volumes"}, "ground_state": {"method": "r²SCAN+rVV10", "program": "dft", "energy_above_hull_meV_per_atom": 0, "magnetic_order": "none"}, "run_times": {"this_property": ["r²SCAN+rVV10 single point with electric field gradients (6 atoms, 180 k-points): 44 s on 4 vCPUs (Intel Xeon)."]}}